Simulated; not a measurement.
{"material": "amorphous Al₀.₇Mg₀.₃O₁.₃₅ on 4H-SiC", "family": "amorphous insulators on GaN and silicon carbide", "design": {"channel": "4H-SiC", "host": "Al", "guest": "Mg", "share": 0.3, "nitrogen": 0}, "what": "one cell of amorphous Al₀.₇Mg₀.₃O₁.₃₅", "formula": "Al38Mg16O73", "method": "Quenched from the melt with the learned potential PET-MAD, which also gave the vibrations, and relaxed with its cell in r²SCAN (our DFT code). The gap with vibrations is from one snapshot, so its difference from the gap at rest is noisy. A gap is at Γ. It passes over one filled level for every 20 anions, and up to as many empty ones that are spread over fewer than ten atoms. Our DFT code is version 0.2.0, and VASP is version 6.6.1, in our patched build r10. PET-MAD gives forces in two ways, as the gradient of its energy and by a quicker direct prediction, which needn't agree with it. This cell was quenched with the gradient, and the glasses in the method's own check against measurements with the direct forces. The optical permittivity is from r²SCAN in VASP.", "check_against_measurements": {"summary": "Barriers for holes were compared with 18 photoemission values from three groups, mostly of simple oxides on GaN. A change of insulator within one group's values was 0.63 eV off, against 1.03 eV for predicting no change, but among the metal oxides alone it was hardly better than predicting no change. Barriers for electrons failed the same check (1.6 eV off, no better than no change), and oxynitrides, the interface's own dipole and the other properties are unchecked.", "properties": {"barrier for holes": {"bar": "missed, with an error in a change of 0.63 eV, where 0.5 was allowed and predicting no change gives 1.03", "least_change_taken_as_resolved": "0.65 eV"}}, "failed": {"barrier for electrons": "an error in a change of 1.63 eV, against a bar of 0.50 and 1.60 for predicting no change"}}, "known_limit": "Against 12 measured cases on GaN and SiC, ten of this method's conduction edges were within about 0.8 eV, as often high as low. MgO's was about 3 eV too low, and that of an oxide of Al and Ti 1.5 eV too high. So a change in the barrier for electrons between insulators was no better than predicting none.", "caveats": ["By our own rule, a cell is partly crystallised if its cations' strongest Bragg peak is over half a perfect crystal's. Glassy ones have 0.15 to 0.4 of it, and some lie between.", "The hybrid's gaps of these glasses can miss those of real films by about 2 eV either way. Silica's is 9.9 eV against a measured 8.9 (Afanas'ev and Stesmans, 2000), and MgO's barriers on GaN are 2.3 eV for holes and 0.1 for electrons, against a measured 1.2 and 2.8 (Supardan and colleagues, 2019)."], "quench_ps": 14.4, "partly_crystallised": false, "density_g_cm3": 2.782, "optical_permittivity_zz": 2.599, "gap_ev": {"r2scan": 4.175, "hse06": 5.242, "dielectric_dependent_pbe0": 7.315, "dielectric_dependent_pbe0_with_vibrations": 6.883}, "cations": {"Al": {"anions_around": 4.184, "median_bond_angstrom": 1.777}, "Mg": {"anions_around": 4.438, "median_bond_angstrom": 2.018}}, "largest_force_left_ev_angstrom": 0.031, "structure_from_learned_potential": {"lattice_angstrom": [[11.546, 0.0, 0.0], [0.0, 11.546, 0.0], [0.0, 0.0, 11.546]], "sites_fractional": [["Al", 0.394, 0.6921, 0.1746], ["O", 0.473, 0.5791, 0.2357], ["O", 0.4293, 0.3468, 0.38], ["Mg", 0.4186, 0.2637, 0.2344], ["Al", 0.6232, 0.9645, 0.9141], ["Al", 0.9603, 0.5051, 0.4896], ["O", 0.7018, 0.0872, 0.8951], ["Al", 0.3777, 0.916, 0.3342], ["O", 0.0963, 0.1522, 0.4141], ["O", 0.2681, 0.8669, 0.0527], ["O", 0.1407, 0.9719, 0.2362], ["O", 0.1567, 0.966, 0.6396], ["Al", 0.8135, 0.3592, 0.9506], ["O", 0.8825, 0.6349, 0.4724], ["Al", 0.3051, 0.468, 0.1235], ["O", 0.4177, 0.9996, 0.2124], ["Al", 0.0195, 0.8244, 0.9428], ["O", 0.2005, 0.3402, 0.4915], ["O", 0.3309, 0.6123, 0.4307], ["O", 0.2111, 0.7925, 0.476], ["O", 0.6715, 0.3818, 0.8965], ["Al", 0.3142, 0.1804, 0.7889], ["Mg", 0.2441, 0.4683, 0.8766], ["O", 0.0412, 0.8141, 0.093], ["O", 0.2069, 0.3835, 0.0437], ["O", 0.0728, 0.3291, 0.2608], ["O", 0.6941, 0.4941, 0.5971], ["O", 0.049, 0.9753, 0.9305], ["Mg", 0.0457, 0.3938, 0.7325], ["Al", 0.1361, 0.2145, 0.5513], ["O", 0.7257, 0.9412, 0.4886], ["O", 0.6509, 0.9375, 0.2487], ["Mg", 0.0196, 0.9972, 0.1171], ["Al", 0.4135, 0.5028, 0.3633], ["Al", 0.7702, 0.7189, 0.8266], ["O", 0.856, 0.0059, 0.0799], ["Al", 0.2897, 0.0068, 0.5768], ["Al", 0.407, 0.9187, 0.0774], ["O", 0.4606, 0.2292, 0.8334], ["O", 0.8392, 0.7802, 0.2489], ["Al", 0.6295, 0.5264, 0.8761], ["O", 0.6842, 0.8375, 0.9778], ["O", 0.8444, 0.0653, 0.638], ["Al", 0.1907, 0.6635, 0.3938], ["Al", 0.8287, 0.4377, 0.1856], ["Al", 0.8673, 0.0062, 0.4945], ["O", 0.3432, 0.0225, 0.807], ["O", 0.3115, 0.6126, 0.067], ["Al", 0.6875, 0.2826, 0.2756], ["O", 0.8752, 0.1319, 0.4079], ["Al", 0.8078, 0.6708, 0.3472], ["O", 0.7812, 0.5596, 0.8124], ["Al", 0.1007, 0.8487, 0.5624], ["O", 0.2884, 0.6264, 0.7938], ["O", 0.2978, 0.0191, 0.4179], ["O", 0.9198, 0.1537, 0.8674], ["O", 0.677, 0.7139, 0.4157], ["Mg", 0.3596, 0.2953, 0.5238], ["O", 0.0622, 0.1674, 0.0722], ["Al", 0.4379, 0.9134, 0.7624], ["O", 0.9639, 0.8874, 0.508], ["Al", 0.6185, 0.62, 0.529], ["O", 0.1758, 0.1535, 0.8446], ["O", 0.4357, 0.8008, 0.8757], ["O", 0.0906, 0.5338, 0.8301], ["Al", 0.5534, 0.4906, 0.1369], ["Al", 0.1513, 0.2722, 0.1381], ["O", 0.871, 0.5596, 0.2605], ["Al", 0.6402, 0.8662, 0.3887], ["Al", 0.0578, 0.129, 0.9259], ["O", 0.6706, 0.298, 0.4265], ["O", 0.9053, 0.7268, 0.9099], ["Mg", 0.9354, 0.5483, 0.9024], ["O", 0.492, 0.3422, 0.6146], ["O", 0.4858, 0.7847, 0.0967], ["O", 0.6169, 0.6812, 0.8375], ["O", 0.2907, 0.3464, 0.7658], ["O", 0.4909, 0.4933, 0.8151], ["O", 0.0648, 0.7247, 0.6477], ["O", 0.7892, 0.7982, 0.7026], ["O", 0.2589, 0.1953, 0.223], ["O", 0.1251, 0.7046, 0.2621], ["O", 0.5798, 0.1875, 0.2179], ["Mg", 0.6061, 0.2276, 0.9217], ["Al", 0.8107, 0.4448, 0.7019], ["O", 0.2816, 0.1601, 0.6119], ["Mg", 0.766, 0.8766, 0.1364], ["Al", 0.1581, 0.412, 0.3633], ["Mg", 0.8084, 0.2551, 0.5085], ["O", 0.385, 0.8973, 0.6215], ["O", 0.7711, 0.2433, 0.0354], ["O", 0.9086, 0.382, 0.8345], ["Mg", 0.9016, 0.7458, 0.594], ["Mg", 0.2872, 0.7353, 0.939], ["O", 0.9398, 0.3579, 0.4505], ["O", 0.3189, 0.7965, 0.2575], ["O", 0.4396, 0.3904, 0.1133], ["O", 0.1424, 0.7861, 0.8592], ["O", 0.584, 0.9449, 0.7692], ["O", 0.9442, 0.4916, 0.6391], ["O", 0.8716, 0.4669, 0.0434], ["Mg", 0.973, 0.6916, 0.1955], ["Mg", 0.4555, 0.6497, 0.7583], ["Al", 0.8211, 0.1134, 0.9825], ["Al", 0.1417, 0.6638, 0.7632], ["O", 0.5153, 0.6893, 0.6105], ["O", 0.0973, 0.5398, 0.4256], ["Mg", 0.3911, 0.7546, 0.5182], ["O", 0.2698, 0.465, 0.2716], ["Al", 0.5639, 0.7355, 0.972], ["O", 0.5469, 0.5185, 0.4417], ["Al", 0.5942, 0.3944, 0.5151], ["Al", 0.8952, 0.1861, 0.717], ["Al", 0.4465, 0.3625, 0.7575], ["Al", 0.1966, 0.0875, 0.3176], ["O", 0.7924, 0.2922, 0.6699], ["O", 0.0324, 0.2361, 0.6593], ["O", 0.5927, 0.584, 0.023], ["O", 0.5271, 0.0097, 0.0301], ["O", 0.4895, 0.8571, 0.4108], ["Al", 0.564, 0.0419, 0.185], ["O", 0.6716, 0.4202, 0.1995], ["Mg", 0.7158, 0.9446, 0.6622], ["O", 0.8413, 0.2967, 0.2514], ["Al", 0.9621, 0.2478, 0.3446], ["Al", 0.1764, 0.8297, 0.182], ["Mg", 0.1795, 0.967, 0.8118]]}, "structure_after_r2scan": {"lattice_angstrom": [[11.843, -0.138, 0.064], [-0.138, 11.394, 0.167], [0.064, 0.167, 11.425]], "sites_fractional": [["Al", 0.3936, 0.6972, 0.1753], ["O", 0.4688, 0.5823, 0.2379], ["O", 0.424, 0.3441, 0.3818], ["Mg", 0.4117, 0.2575, 0.2385], ["Al", 0.6332, 0.962, 0.9014], ["Al", 0.9548, 0.5097, 0.4869], ["O", 0.7209, 0.0791, 0.8705], ["Al", 0.3896, 0.9214, 0.3257], ["O", 0.1149, 0.1168, 0.4482], ["O", 0.2752, 0.8686, 0.0503], ["O", 0.1416, 0.9696, 0.2394], ["O", 0.164, 0.958, 0.6474], ["Al", 0.8024, 0.3607, 0.9494], ["O", 0.8879, 0.6451, 0.469], ["Al", 0.2998, 0.4678, 0.127], ["O", 0.4253, 0.0041, 0.197], ["Al", 0.021, 0.8216, 0.9456], ["O", 0.1998, 0.3331, 0.4978], ["O", 0.3287, 0.6091, 0.4356], ["O", 0.2085, 0.7889, 0.4815], ["O", 0.6686, 0.3809, 0.8849], ["Al", 0.3224, 0.1733, 0.7937], ["Mg", 0.2396, 0.4576, 0.8729], ["O", 0.0477, 0.8152, 0.0961], ["O", 0.2035, 0.3831, 0.0468], ["O", 0.0693, 0.3212, 0.2675], ["O", 0.6899, 0.4969, 0.5983], ["O", 0.0502, 0.9725, 0.9265], ["Mg", 0.0319, 0.4, 0.7297], ["Al", 0.1419, 0.2039, 0.5666], ["O", 0.7343, 0.946, 0.4808], ["O", 0.6534, 0.9409, 0.2405], ["Mg", 0.0174, 0.9931, 0.1246], ["Al", 0.4106, 0.5016, 0.3675], ["Al", 0.7683, 0.7272, 0.8343], ["O", 0.8605, 0.0032, 0.0738], ["Al", 0.2894, 0.0034, 0.5721], ["Al", 0.4136, 0.9242, 0.0613], ["O", 0.4665, 0.2217, 0.8371], ["O", 0.8472, 0.7941, 0.2518], ["Al", 0.6274, 0.5284, 0.8706], ["O", 0.6882, 0.8323, 0.9688], ["O", 0.847, 0.0786, 0.623], ["Al", 0.1923, 0.6603, 0.3984], ["Al", 0.8082, 0.4545, 0.1826], ["Al", 0.8778, 0.0077, 0.4858], ["O", 0.35, 0.0141, 0.8225], ["O", 0.312, 0.6156, 0.0718], ["Al", 0.6756, 0.2882, 0.2785], ["O", 0.8846, 0.1354, 0.3933], ["Al", 0.8075, 0.6812, 0.3493], ["O", 0.7787, 0.5666, 0.8117], ["Al", 0.1006, 0.8477, 0.5658], ["O", 0.2859, 0.624, 0.7941], ["O", 0.3118, 0.0169, 0.4132], ["O", 0.9303, 0.1555, 0.866], ["O", 0.6774, 0.7175, 0.4145], ["Mg", 0.3581, 0.296, 0.532], ["O", 0.0618, 0.1645, 0.073], ["Al", 0.4401, 0.9135, 0.7609], ["O", 0.9677, 0.8894, 0.5128], ["Al", 0.6125, 0.6208, 0.5276], ["O", 0.1862, 0.1476, 0.8513], ["O", 0.438, 0.7954, 0.8742], ["O", 0.0885, 0.5271, 0.831], ["Al", 0.5412, 0.4923, 0.1383], ["Al", 0.1489, 0.2667, 0.1428], ["O", 0.8616, 0.5697, 0.2588], ["Al", 0.6435, 0.8723, 0.3856], ["Al", 0.0634, 0.1268, 0.925], ["O", 0.6689, 0.2941, 0.4319], ["O", 0.9047, 0.728, 0.9148], ["Mg", 0.9305, 0.5513, 0.8993], ["O", 0.4941, 0.3365, 0.6181], ["O", 0.4879, 0.7888, 0.0922], ["O", 0.6162, 0.684, 0.8313], ["O", 0.3017, 0.3404, 0.7685], ["O", 0.491, 0.4935, 0.8151], ["O", 0.0613, 0.7224, 0.6554], ["O", 0.7951, 0.8102, 0.7086], ["O", 0.2523, 0.1937, 0.2301], ["O", 0.131, 0.7029, 0.2643], ["O", 0.5754, 0.1899, 0.2205], ["Mg", 0.616, 0.2157, 0.9061], ["Al", 0.8035, 0.4472, 0.7036], ["O", 0.2888, 0.1539, 0.6221], ["Mg", 0.7668, 0.8761, 0.1326], ["Al", 0.1559, 0.4061, 0.37], ["Mg", 0.8039, 0.2411, 0.5126], ["O", 0.3843, 0.8978, 0.6222], ["O", 0.7596, 0.2321, 0.0231], ["O", 0.8998, 0.3856, 0.8355], ["Mg", 0.9024, 0.7441, 0.603], ["Mg", 0.2879, 0.7325, 0.9399], ["O", 0.922, 0.3649, 0.4457], ["O", 0.3231, 0.7998, 0.2603], ["O", 0.4296, 0.3911, 0.1177], ["O", 0.1431, 0.7785, 0.8676], ["O", 0.5835, 0.9467, 0.7596], ["O", 0.9341, 0.4982, 0.6378], ["O", 0.8529, 0.4721, 0.0395], ["Mg", 0.9781, 0.6998, 0.2071], ["Mg", 0.4521, 0.6488, 0.7574], ["Al", 0.8263, 0.1099, 0.9726], ["Al", 0.1428, 0.6617, 0.7669], ["O", 0.5114, 0.6895, 0.6064], ["O", 0.0952, 0.5343, 0.4297], ["Mg", 0.3899, 0.7566, 0.5165], ["O", 0.2644, 0.4629, 0.2761], ["Al", 0.5612, 0.7335, 0.9672], ["O", 0.5435, 0.5161, 0.4434], ["Al", 0.5956, 0.3927, 0.519], ["Al", 0.8969, 0.1893, 0.7175], ["Al", 0.4515, 0.3589, 0.7625], ["Al", 0.1965, 0.0795, 0.329], ["O", 0.7926, 0.2923, 0.672], ["O", 0.034, 0.2404, 0.6649], ["O", 0.5877, 0.5824, 0.02], ["O", 0.5424, 0.0142, 0.0169], ["O", 0.4962, 0.8633, 0.4071], ["Al", 0.5699, 0.0463, 0.1742], ["O", 0.6579, 0.4283, 0.2031], ["Mg", 0.7207, 0.9521, 0.657], ["O", 0.8241, 0.3088, 0.2412], ["Al", 0.9384, 0.2684, 0.3305], ["Al", 0.1831, 0.832, 0.1822], ["Mg", 0.187, 0.9628, 0.8206]]}, "run_times": ["r²SCAN and HSE06 on the channel's crystal in our DFT code (8 atoms): 8 s on 16 vCPUs (Intel Xeon).", "melt and quench of the insulator on the channel with PET-MAD, 10 runs (295 atoms): 669 to 1,123 s each on 16 vCPUs (AMD EPYC, Intel Xeon).", "r²SCAN relaxation of the stack in our DFT code, 10 runs (391 atoms): 143 to 225 s each on 16 vCPUs (AMD EPYC, Intel Xeon).", "melt, quench and vibrations of the glass with PET-MAD, on its energy's gradient, 6 runs (127 atoms): 3,859 to 5,765 s each on 4 vCPUs (AMD EPYC).", "r²SCAN relaxation of the glass in our DFT code, 6 runs (127 atoms): 131 to 364 s each on 16 vCPUs (AMD EPYC, Intel Xeon).", "levels of the glass in our DFT code, once with HSE06 and twice with dielectric-dependent PBE0, 6 runs (127 atoms): 166 to 451 s each on 16 vCPUs (AMD EPYC, Intel Xeon)."]}